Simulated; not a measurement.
{"material": "amorphous SiO₂/largely crystalline HfO₂ with an oxide layer of 75% Tc and 25% Zr", "family": "dipole layers between amorphous silica and largely crystalline hafnia", "design": {"dopant": "Tc", "codopant": "Zr", "share": 25}, "added_cations_1e14_per_cm2": {"Tc": 5.44, "Zr": 1.81}, "method": "Learned potentials made this structure. NEP89 quenched the two films, and PET-MAD relaxed them, and then, with every mass set to 25 u, melted the middle of the stack at 5000 K, held it at 3200 K for 4.5 ps, cooled it to 1400 K in 9 ps and then to 100 K, and relaxed it. r²SCAN at 500 eV (PAW, Γ point, dipole correction) then relaxed it for up to 12 steps, towards 0.12 eV/Å. Atoms tagged 0 stayed where the potentials put them, and those tagged 2 moved as one body. The undoped stacks' and crystalline oxides' values were calculated beforehand in the DFT code, with the same PAW files. A threshold shift is the vacuum step of a blank, which is the same stack with a layer of HfO₂, less this stack's. In trials with Tc alone, no chain of bonds joined the silica to the hafnia in 8 of 11 cells. The shift of such a cell is that of two separate faces with the oxide between them, and not of a bonded gate stack.", "check_against_measurements": "This method missed its check: for six elements, differences between mean shifts were 0.32 V off, where 0.25 was allowed and predicting no change gives 0.44. That supports a large change's direction, and not its size. The other quantities are unchecked. No measured shift was compared for Tc. No measured shift was compared for Zr.", "limits": "There is no silicon channel, gate metal or fixed charge, and the layer was put at the interface by hand. The potentials have no explicit long-range electrostatics. PET-MAD's energies favour large dipoles more than r²SCAN's do, so it probably exaggerates differences between layers. The slab's free faces can set its gap. The melt's height is fixed by an assumed volume for each oxide, which the added thickness mostly repeats.", "note": "This is one small glass. Its step scatters from glass to glass by 0.6 to 1.2 V, depending on the layer, so only the mean of many is a prediction. A state's shares are as the DFT code divides it among the atoms, and another division would give other shares.", "zero_of_the_shifts": "The blank only adds HfO₂ to HfO₂, which should shift nothing, yet its vacuum step lies 0.26 ± 0.05 V from that of the stack with no layer, for an unknown cause. So the zero of these shifts is unsure by about that much, and those from the blank were mostly more negative than the measured ones. This layer's mean shift is negative from the blank and positive from the stack with no layer, so the calculation doesn't show which way it moves a threshold.", "r2SCAN": {"vacuum_step_hafnia_less_silica_eV": -2.111, "slab_gap_eV": 1.397, "highest_filled_state_shares": {"Si": 0.0, "O": 0.95, "Hf": 0.04, "Zr": 0.0, "Tc": 0.01}, "lowest_empty_state_shares": {"Si": 0.0, "O": 0.47, "Hf": 0.03, "Zr": 0.0, "Tc": 0.5}, "threshold_shift_V": 0.27, "largest_force_left_eV_per_angstrom": 1.101, "dopants": {"Tc": {"effective_coordination_number": 4.08, "oxygen_bond_angstrom": 1.732, "share_of_its_oxygens_on_Si": 0.04, "share_of_its_oxygens_on_Hf": 0.46}, "Zr": {"effective_coordination_number": 5.18, "oxygen_bond_angstrom": 2.09, "share_of_its_oxygens_on_Si": 0.08, "share_of_its_oxygens_on_Hf": 0.69}}, "Si_O_Si_bridges": 47, "oxygens_on_one_Si": 2, "O_O_bonds": 0}, "structure_from_the_learned_potentials": {"cell_angstrom": [10.5, 10.5, 32.0], "elements": "Si O O O O Si Si O O O Si O Si O O Si Si O Si Si O O O O O O O Si O O Si O O O O O O O Si O Si Si O O Si O Si O O O O Si O O O O Si O O O Si O O Si O O Si O O Si Si Si O O O O Hf O O Hf Hf O O O O O Hf O O O O O Hf O O O Hf O O O O O O Hf O O Hf Hf Hf O O O O O Hf O O Hf Hf Hf O O Hf O O Hf O O O O Hf Hf O O Hf O Hf O Hf Hf O Hf Hf O Zr O O O O O Tc O Tc O O O O O Zr O O Tc O O O O O Tc O O O O O O Tc O Tc", "tags": "111110100100100011010101010011010011110010011010100100100001111001011011112111211211121112121122212211112122121221111112222221212122112222122222111111111111111111111111111111111", "positions_angstrom": [[8.27, 2.632, 14.098], [7.062, 8.464, 11.583], [2.176, 8.5, 11.435], [8.757, 9.723, 12.976], [8.35, 3.893, 13.052], [1.683, 9.349, 6.107], [9.271, 6.7, 9.874], [3.358, 4.165, 8.703], [4.925, 0.256, 5.865], [9.277, 8.038, 10.812], [9.61, 0.079, 6.292], [5.833, 0.377, 8.332], [3.433, 2.065, 11.612], [0.012, 7.313, 8.984], [5.95, 8.423, 5.536], [5.747, 9.278, 8.602], [8.268, 1.717, 10.184], [2.516, 3.308, 12.036], [7.364, 8.308, 6.38], [6.111, 1.448, 12.342], [2.105, 6.207, 7.951], [0.308, 4.39, 12.542], [8.967, 1.576, 6.114], [9.578, 1.667, 13.794], [4.511, 8.769, 7.656], [5.196, 9.087, 10.073], [7.072, 8.589, 7.963], [4.584, 9.181, 6.062], [8.584, 0.109, 10.48], [2.909, 0.571, 11.947], [1.116, 0.447, 8.412], [4.786, 2.347, 12.417], [8.209, 4.13, 6.804], [3.106, 8.949, 5.384], [8.71, 5.938, 15.414], [2.509, 6.02, 12.45], [6.848, 1.89, 10.954], [5.608, 10.406, 12.358], [8.014, 2.541, 7.036], [8.266, 6.064, 8.704], [8.452, 9.258, 11.44], [0.682, 6.831, 7.579], [0.907, 7.991, 6.501], [0.617, 10.352, 12.51], [5.556, 8.964, 11.646], [1.533, 2.036, 8.397], [9.96, 0.127, 13.561], [8.243, 2.182, 8.608], [1.495, 4.996, 10.282], [2.145, 10.183, 7.419], [6.48, 2.259, 6.628], [1.762, 10.061, 11.425], [10.131, 0.107, 7.849], [10.202, 5.732, 6.923], [6.998, 1.725, 13.65], [7.892, 6.78, 6.21], [8.597, 5.654, 7.154], [3.987, 2.076, 7.437], [8.492, 9.428, 5.972], [9.173, 5.464, 10.928], [1.73, 4.699, 11.875], [3.563, 6.547, 10.141], [9.324, 2.762, 10.888], [5.31, 1.259, 7.069], [0.48, 10.253, 5.413], [3.635, 1.992, 10.015], [3.064, 2.584, 8.636], [1.249, 10.432, 9.936], [4.536, 7.866, 12.244], [2.675, 5.5, 9.27], [3.191, 7.239, 11.591], [9.382, 4.125, 11.817], [6.099, 5.017, 15.616], [1.646, 8.423, 21.894], [1.912, 9.282, 24.802], [0.138, 5.75, 22.888], [7.528, 7.968, 18.729], [0.266, 4.9, 19.951], [8.911, 9.282, 24.8], [7.276, 0.066, 20.333], [1.812, 1.548, 22.49], [3.663, 8.956, 26.615], [8.763, 6.213, 20.929], [3.426, 3.882, 16.117], [7.182, 7.783, 22.468], [1.908, 1.31, 24.6], [10.391, 2.848, 20.242], [1.728, 0.223, 20.874], [0.132, 2.63, 22.528], [5.412, 4.03, 24.801], [8.734, 3.515, 21.126], [8.912, 4.034, 24.804], [5.526, 6.539, 22.5], [6.687, 7.222, 14.06], [3.661, 1.263, 26.555], [0.16, 6.515, 26.565], [3.663, 10.395, 25.084], [9.331, 8.688, 17.397], [7.162, 6.514, 26.56], [1.913, 4.034, 24.799], [3.627, 5.347, 22.971], [7.279, 0.334, 22.66], [6.792, 9.736, 18.626], [3.414, 9.462, 21.152], [0.164, 3.704, 26.614], [5.016, 2.633, 20.7], [5.411, 7.81, 26.191], [0.161, 10.397, 25.085], [3.568, 3.975, 21.184], [7.16, 3.704, 26.616], [5.275, 10.46, 20.976], [0.161, 8.958, 26.614], [8.909, 1.31, 24.604], [9.353, 0.943, 20.862], [5.264, 1.44, 22.439], [6.824, 7.456, 16.896], [3.571, 0.125, 22.948], [8.693, 1.933, 22.615], [6.797, 3.678, 20.508], [8.911, 7.81, 26.191], [8.913, 6.561, 24.606], [3.663, 6.514, 26.563], [5.411, 2.558, 26.19], [5.409, 1.309, 24.604], [0.161, 1.264, 26.557], [10.491, 9.579, 21.258], [7.16, 8.955, 26.615], [7.33, 5.408, 23.027], [5.409, 6.557, 24.607], [1.911, 2.902, 20.728], [8.912, 2.559, 26.19], [1.911, 7.811, 26.194], [7.234, 1.869, 19.477], [9.662, 8.192, 22.589], [0.162, 5.149, 25.091], [5.413, 9.28, 24.798], [3.662, 5.148, 25.089], [7.162, 1.263, 26.561], [1.948, 6.576, 22.453], [7.162, 5.146, 25.089], [1.91, 6.561, 24.61], [1.912, 2.559, 26.186], [7.163, 10.397, 25.087], [3.661, 3.705, 26.614], [4.156, 6.678, 19.321], [0.52, 0.308, 17.974], [2.676, 5.859, 20.655], [2.968, 1.942, 17.943], [3.553, 2.663, 22.754], [5.59, 2.536, 17.243], [7.084, 6.389, 15.468], [6.832, 2.794, 22.51], [8.697, 6.736, 22.517], [8.194, 3.024, 15.641], [1.529, 8.692, 16.813], [3.868, 6.927, 17.294], [9.698, 2.796, 18.411], [7.207, 4.359, 18.677], [7.856, 2.826, 17.638], [3.257, 8.081, 14.79], [10.46, 10.091, 15.049], [0.145, 6.279, 18.904], [4.119, 7.826, 22.111], [8.652, 0.679, 16.87], [0.466, 7.767, 19.714], [3.39, 8.458, 19.454], [8.678, 9.026, 20.218], [9.999, 10.144, 16.827], [1.223, 6.04, 17.644], [4.087, 9.746, 16.745], [0.186, 0.086, 22.997], [6.023, 7.247, 19.748], [9.048, 6.354, 18.27], [5.368, 5.17, 21.025], [4.008, 3.19, 17.523], [3.96, 4.416, 18.853], [3.176, 8.37, 16.44]]}, "structure_after_r2SCAN": {"cell_angstrom": [10.5, 10.5, 32.0], "elements": "Si O O O O Si Si O O O Si O Si O O Si Si O Si Si O O O O O O O Si O O Si O O O O O O O Si O Si Si O O Si O Si O O O O Si O O O O Si O O O Si O O Si O O Si O O Si Si Si O O O O Hf O O Hf Hf O O O O O Hf O O O O O Hf O O O Hf O O O O O O Hf O O Hf Hf Hf O O O O O Hf O O Hf Hf Hf O O Hf O O Hf O O O O Hf Hf O O Hf O Hf O Hf Hf O Hf Hf O Zr O O O O O Tc O Tc O O O O O Zr O O Tc O O O O O Tc O O O O O O Tc O Tc", "tags": "111110100100100011010101010011010011110010011010100100100001111001011011112111211211121112121122212211112122121221111112222221212122112222122222111111111111111111111111111111111", "positions_angstrom": [[8.256, 2.663, 14.01], [7.031, 8.371, 11.723], [2.124, 8.459, 11.414], [8.731, 9.718, 12.963], [8.315, 3.914, 12.97], [1.683, 9.349, 6.107], [9.26, 6.714, 9.856], [3.358, 4.165, 8.703], [4.925, 0.256, 5.865], [9.204, 8.067, 10.76], [9.61, 0.079, 6.292], [5.833, 0.377, 8.332], [3.405, 2.024, 11.6], [0.012, 7.313, 8.984], [5.95, 8.423, 5.536], [5.747, 9.278, 8.602], [8.228, 1.729, 10.18], [2.46, 3.248, 12.01], [7.364, 8.308, 6.38], [6.09, 1.469, 12.317], [2.105, 6.207, 7.951], [0.29, 4.379, 12.52], [8.967, 1.576, 6.114], [9.555, 1.676, 13.741], [4.511, 8.769, 7.656], [5.254, 9.064, 10.084], [7.072, 8.589, 7.963], [4.584, 9.181, 6.062], [8.466, 0.108, 10.502], [2.913, 0.515, 11.922], [1.116, 0.447, 8.412], [4.743, 2.326, 12.424], [8.209, 4.13, 6.804], [3.106, 8.949, 5.384], [8.145, 6.14, 15.309], [2.515, 5.971, 12.438], [6.81, 1.963, 10.939], [5.634, 10.415, 12.32], [8.014, 2.541, 7.036], [8.266, 6.064, 8.704], [8.37, 9.245, 11.446], [0.682, 6.831, 7.579], [0.907, 7.991, 6.501], [0.601, 10.346, 12.488], [5.549, 8.95, 11.666], [1.533, 2.036, 8.397], [9.927, 0.138, 13.503], [8.243, 2.182, 8.608], [1.488, 4.987, 10.27], [2.145, 10.183, 7.419], [6.48, 2.259, 6.628], [1.743, 10.029, 11.408], [10.131, 0.107, 7.849], [10.202, 5.732, 6.923], [6.983, 1.743, 13.62], [7.892, 6.78, 6.21], [8.597, 5.654, 7.154], [3.987, 2.076, 7.437], [8.492, 9.428, 5.972], [9.18, 5.488, 10.918], [1.718, 4.665, 11.858], [3.561, 6.542, 10.143], [9.326, 2.748, 10.865], [5.31, 1.259, 7.069], [0.48, 10.253, 5.413], [3.636, 1.974, 10.009], [3.064, 2.584, 8.636], [1.225, 10.422, 9.931], [4.49, 7.881, 12.237], [2.675, 5.5, 9.27], [3.161, 7.218, 11.592], [9.378, 4.13, 11.768], [5.643, 5.026, 15.233], [1.64, 8.195, 21.488], [1.919, 9.013, 24.461], [0.006, 5.537, 22.524], [7.61, 7.579, 18.8], [0.281, 4.789, 19.743], [8.918, 9.013, 24.46], [7.291, -0.138, 20.037], [1.858, 1.332, 22.17], [3.67, 8.687, 26.274], [8.551, 6.197, 20.501], [3.339, 3.509, 15.825], [7.319, 7.547, 22.511], [1.915, 1.041, 24.26], [10.435, 2.709, 19.956], [1.853, 0.017, 20.536], [0.197, 2.423, 22.292], [5.418, 3.762, 24.46], [8.797, 3.316, 20.9], [8.919, 3.765, 24.463], [5.656, 6.467, 22.096], [5.953, 7.73, 14.75], [3.668, 0.994, 26.214], [0.167, 6.246, 26.225], [3.67, 10.126, 24.743], [8.984, 8.477, 17.031], [7.169, 6.245, 26.219], [1.92, 3.765, 24.458], [3.638, 5.056, 22.628], [7.338, 0.096, 22.238], [6.831, 9.323, 18.459], [3.47, 9.223, 20.857], [0.171, 3.435, 26.273], [5.061, 2.434, 20.428], [5.418, 7.541, 25.85], [0.168, 10.128, 24.744], [3.612, 3.77, 20.886], [7.167, 3.436, 26.275], [5.29, 10.244, 20.668], [0.168, 8.689, 26.273], [8.916, 1.042, 24.263], [9.48, 0.794, 20.502], [5.287, 1.223, 22.13], [6.293, 6.757, 17.424], [3.593, -0.117, 22.632], [8.766, 1.699, 22.293], [6.835, 3.495, 20.328], [8.918, 7.542, 25.851], [8.92, 6.293, 24.266], [3.67, 6.245, 26.222], [5.418, 2.29, 25.849], [5.416, 1.04, 24.264], [0.168, 0.995, 26.216], [10.573, 9.428, 20.876], [7.167, 8.686, 26.274], [7.364, 5.144, 22.599], [5.416, 6.288, 24.266], [1.942, 2.715, 20.428], [8.919, 2.29, 25.849], [1.918, 7.542, 25.854], [7.26, 1.683, 19.246], [9.686, 7.939, 22.115], [0.169, 4.88, 24.751], [5.42, 9.012, 24.458], [3.669, 4.879, 24.749], [7.169, 0.994, 26.221], [2.157, 6.415, 22.086], [7.169, 4.877, 24.748], [1.917, 6.293, 24.269], [1.919, 2.29, 25.846], [7.17, 10.128, 24.747], [3.668, 3.436, 26.274], [4.389, 6.414, 18.945], [0.204, -0.079, 18.01], [2.803, 5.696, 20.28], [3.061, 1.64, 17.763], [3.581, 2.428, 22.451], [5.646, 2.386, 16.964], [6.517, 6.397, 15.641], [6.872, 2.545, 22.274], [8.831, 6.436, 22.192], [8.21, 3.111, 15.534], [1.342, 8.451, 16.707], [3.709, 6.732, 16.956], [9.757, 2.675, 18.137], [7.241, 4.222, 18.524], [7.884, 2.71, 17.454], [2.919, 7.927, 14.524], [10.401, 10.076, 15.007], [0.216, 6.051, 18.544], [3.975, 7.589, 22.088], [8.478, 0.568, 16.689], [0.54, 7.575, 19.27], [3.584, 8.131, 19.216], [8.755, 8.856, 20.003], [9.764, 9.95, 16.696], [1.249, 5.666, 17.293], [3.882, 9.551, 16.471], [0.212, -0.153, 22.636], [6.055, 7.226, 20.067], [9.109, 6.152, 17.914], [5.372, 4.975, 20.664], [4.015, 2.911, 17.232], [3.981, 4.199, 18.497], [2.96, 8.177, 16.179]]}, "run_times": ["melt and quench of 2 cells with the learned potential PET-MAD, 64 runs (177 atoms): 2,389 to 5,946 s each on 4 vCPUs (AMD EPYC, Intel Xeon).", "r²SCAN relaxation, 128 runs (177 atoms): 175 to 1,146 s each on 16 vCPUs (AMD EPYC, Intel Xeon).", "HSE06 single point, 2 runs (177 atoms): 829 to 1,433 s each on 16 vCPUs (AMD EPYC, Intel Xeon)."]}